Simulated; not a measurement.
{"formula": "Tl2PbNpF8", "space_group": "I-4m2", "property": "band gap", "method": {"name": "HSE06, without phonons or spin–orbit coupling", "program": "dft", "known_error": "We have no test on such magnets, and in our tests on four magnetic dioxides of actinides HSE06 missed the measured gap by 0.3 eV on average."}, "notes": ["Spin–orbit coupling, which is left out, splits a partly filled f shell, and may change this gap markedly.", "The remaining notes are on the crystal's structure and ground state.", "A partly filled 5f shell has several states in r²SCAN, and a calculation can end in one that is up to 0.1 eV per atom above the lowest, with another gap and another ranking of the magnetic orders.", "The ground state's moments on neptunium are the spins alone, without the orbital moments that spin–orbit coupling brings. The real moments on neptunium, and their order, may be quite different, or they may vanish.", "r²SCAN puts the filled 5f levels of neptunium too high and the empty ones too low, so the real gap may be much wider than r²SCAN's, as it was by 1.5 to 2 eV in our tests of three dioxides.", "r²SCAN can choose the wrong magnetic order, or give one to a crystal that really has none."], "caution": "The crystal's structure or ground state is in some doubt; see the notes after the results.", "structure": {"cell": {"a": 6.164, "c": 11.377}, "sites": [["Tl", "2a", 0, 0, 0], ["Tl", "2c", 0, 0.5, 0.25], ["Pb", "2b", 0, 0, 0.5], ["Np", "2d", 0, 0.5, 0.75], ["F", "16j", 0.2032, 0.2748, 0.6337]], "relaxed_in": "r²SCAN", "starting_structure": "a calculated one from the Alexandria database"}, "values": {"band_gap_eV": 3.46, "gap_type": "direct", "valence_top_at": "Γ", "conduction_bottom_at": "Γ", "least_direct_gap_eV": 3.46, "band_gap_with_spin_orbit_eV": null}, "ground_state": {"method": "r²SCAN", "program": "dft", "energy_above_hull_meV_per_atom": 20, "band_gap_eV": 1.58, "band_gap_with_spin_orbit_eV": 1.39, "magnetic_order": "ferromagnetic", "kind_of_order_is_decided_in_this_method": false}, "notes_on_the_results": {"notes": ["Both edges belong to the majority spin.", "HSE06 with spin–orbit coupling isn't set up here for magnets. The change that the coupling makes in r²SCAN would leave a gap of 3.27 eV, but what it does to this partly filled shell there needn't hold in HSE06.", "The remaining notes are on the crystal's structure and ground state.", "The magnetic order is undecided, since the lowest states are too close to rank with confidence.", "The gap depends on the order: in r²SCAN and on the same k-points, another state, with opposed spins and no net moment, has a gap that is 0.11 eV wider."]}, "run_times": {"this_property": ["HSE06 single point with band energies, 2 runs (12 atoms, 32 k-points, bands at 2 k-points, spin-polarised): 44 to 59 s each on 16 vCPUs.", "PBEsol+U single point, 2 runs (12 atoms, 16 k-points, spin-polarised): 9 to 12 s each on 4 vCPUs (Intel Xeon).", "PBEsol+U search for the lowest filling of the orbitals (12 atoms, 16 k-points, spin-polarised, light settings): 51 s on 4 vCPUs (Intel Xeon).", "Together these used 32 vCPU-minutes."]}}